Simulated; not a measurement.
{"material": "amorphous Al₀.₉Ta₀.₁O₁.₁₆N₀.₂₉ on monolayer WS₂", "family": "amorphous insulators on monolayer channels", "design": {"channel": "WS2", "host": "Al", "guest": "Ta", "share": 0.1, "nitrogen": 0.2}, "what": "one cell of amorphous Al₀.₉Ta₀.₁O₁.₁₆N₀.₂₉", "formula": "Al45Ta5N14O59", "method": "Quenched from the melt with the learned potential PET-MAD, which also gave the vibrations, and relaxed with its cell in r²SCAN (our DFT code). The gap with vibrations is from one snapshot, so its difference from the gap at rest is noisy. A gap is at Γ. It passes over one filled level for every 20 anions, and up to as many empty ones that are spread over fewer than ten atoms. The number of empty levels that are passed over is 2 in r²SCAN, 1 in HSE06, and in dielectric-dependent PBE0 1 at rest and 2 in the snapshot. So those four gaps may not all end on the same level. With 1 empty level passed over in each, and the same filled ones, the gaps would be 3.77, 4.72, 5.95 and 5.46 eV. Our DFT code is version 0.2.0, and VASP is version 6.6.1, in our patched build r10. PET-MAD gives forces in two ways, as the gradient of its energy and by a quicker direct prediction, which needn't agree with it. This cell was quenched with the gradient, and the glasses in the method's own check against measurements with the direct forces. The optical permittivity is from r²SCAN in VASP.", "check_against_measurements": {"summary": "This method failed its check, against 20 barriers for holes by photoemission on MoS₂ and WS₂ of one or more layers. A change of insulator was 1.31 eV off (root mean square), where 0.5 was allowed and predicting no change gives 1.28. The values were 1.0 eV off, and the worst, one each of TiO₂ and ZnO, 2.5 eV. Three changes of channel on silica were 0.95 eV off, against 0.57. Six conduction edges by internal photoemission were from 0.4 eV too low to 1.4 eV too high. These figures are from before hydrogen was tethered to the anions in the melt. The channel's gap, which the barrier for electrons subtracts, is unchecked, as are the density, the permittivity and the bonds.", "properties": {}}, "caveats": ["By our own rule, a cell is partly crystallised if its cations' strongest Bragg peak is over half a perfect crystal's. Glassy ones have 0.15 to 0.4 of it, and some lie between.", "The hybrid's gaps of these glasses can miss those of real films by about 2 eV either way. Silica's is 9.9 eV against a measured 8.9 (Afanas'ev and Stesmans, 2000)."], "quench_ps": 13.8, "partly_crystallised": false, "density_g_cm3": 3.85, "optical_permittivity_zz": 3.282, "gap_ev": {"r2scan": 3.997, "hse06": 4.716, "dielectric_dependent_pbe0": 5.948, "dielectric_dependent_pbe0_with_vibrations": 5.662}, "cations": {"Al": {"anions_around": 4.4, "median_bond_angstrom": 1.829}, "Ta": {"anions_around": 5.0, "median_bond_angstrom": 1.946}}, "largest_force_left_ev_angstrom": 0.048, "structure_from_learned_potential": {"lattice_angstrom": [[11.222, 0.0, 0.0], [0.0, 11.222, 0.0], [0.0, 0.0, 11.222]], "sites_fractional": [["Ta", 0.624, 0.7121, 0.1019], ["O", 0.6133, 0.8363, 0.5889], ["N", 0.6819, 0.6026, 0.4811], ["O", 0.6736, 0.3164, 0.8733], ["O", 0.4927, 0.0288, 0.5733], ["O", 0.793, 0.1005, 0.2646], ["O", 0.0905, 0.1434, 0.695], ["Al", 0.3569, 0.2642, 0.6738], ["N", 0.7236, 0.8778, 0.389], ["O", 0.7685, 0.7027, 0.0093], ["O", 0.8274, 0.3862, 0.472], ["N", 0.3454, 0.1147, 0.7566], ["N", 0.4395, 0.731, 0.4452], ["N", 0.5215, 0.6328, 0.7017], ["Al", 0.1972, 0.0265, 0.7393], ["O", 0.9928, 0.266, 0.9184], ["Al", 0.4924, 0.4455, 0.0566], ["Al", 0.6236, 0.3501, 0.7397], ["Ta", 0.0207, 0.9483, 0.2039], ["Al", 0.971, 0.2065, 0.7751], ["O", 0.2082, 0.6342, 0.504], ["Al", 0.155, 0.2202, 0.5668], ["Al", 0.1092, 0.7754, 0.8802], ["Al", 0.3695, 0.6234, 0.5667], ["Al", 0.5069, 0.049, 0.7385], ["Ta", 0.9352, 0.7583, 0.6507], ["Al", 0.8285, 0.8544, 0.0188], ["O", 0.2209, 0.4317, 0.3438], ["O", 0.9441, 0.7504, 0.4865], ["Al", 0.2536, 0.4215, 0.9455], ["Al", 0.1982, 0.5925, 0.35], ["Al", 0.8507, 0.7613, 0.3595], ["O", 0.7274, 0.9228, 0.9132], ["O", 0.1402, 0.4646, 0.8483], ["Al", 0.1971, 0.2233, 0.0732], ["Ta", 0.6643, 0.9994, 0.5209], ["Al", 0.7885, 0.9884, 0.785], ["O", 0.9363, 0.813, 0.2404], ["O", 0.5042, 0.9022, 0.8017], ["O", 0.1442, 0.9339, 0.62], ["Al", 0.8924, 0.6215, 0.9611], ["O", 0.0516, 0.2775, 0.4639], ["Al", 0.3843, 0.1443, 0.923], ["N", 0.0928, 0.7141, 0.7187], ["Al", 0.683, 0.9841, 0.2497], ["O", 0.4257, 0.5033, 0.4706], ["Al", 0.0185, 0.4237, 0.9557], ["N", 0.1642, 0.8817, 0.1489], ["O", 0.8947, 0.0858, 0.8417], ["N", 0.3256, 0.0786, 0.0635], ["Al", 0.4259, 0.0689, 0.1935], ["Al", 0.4889, 0.7921, 0.6936], ["O", 0.8264, 0.6093, 0.3004], ["Al", 0.979, 0.419, 0.4874], ["Al", 0.3396, 0.8229, 0.3485], ["O", 0.0047, 0.4617, 0.3393], ["O", 0.956, 0.7737, 0.9347], ["O", 0.6763, 0.0479, 0.693], ["O", 0.7182, 0.4634, 0.689], ["Al", 0.1403, 0.5409, 0.7099], ["O", 0.7952, 0.1968, 0.0469], ["O", 0.7324, 0.3706, 0.2357], ["Al", 0.4241, 0.528, 0.7839], ["Al", 0.15, 0.9866, 0.4652], ["O", 0.0867, 0.1051, 0.0589], ["O", 0.6035, 0.3789, 0.397], ["O", 0.632, 0.2722, 0.603], ["O", 0.6004, 0.5568, 0.0585], ["Al", 0.0918, 0.3275, 0.3051], ["Al", 0.9332, 0.1285, 0.9924], ["O", 0.9502, 0.5288, 0.0795], ["O", 0.9567, 0.2462, 0.2593], ["O", 0.5766, 0.676, 0.2653], ["O", 0.2101, 0.8488, 0.4315], ["O", 0.8128, 0.124, 0.5005], ["Al", 0.6705, 0.6048, 0.6464], ["O", 0.2433, 0.1118, 0.4871], ["O", 0.5698, 0.0286, 0.1471], ["Al", 0.198, 0.7818, 0.5848], ["O", 0.8842, 0.2965, 0.6812], ["Al", 0.7349, 0.4764, 0.3736], ["N", 0.9118, 0.5039, 0.8622], ["O", 0.2874, 0.2664, 0.9451], ["Al", 0.9113, 0.1292, 0.3709], ["O", 0.5201, 0.8101, 0.0218], ["O", 0.5927, 0.0719, 0.3893], ["O", 0.1684, 0.9354, 0.8749], ["Al", 0.1994, 0.7173, 0.1396], ["O", 0.2234, 0.3327, 0.6424], ["Al", 0.4399, 0.584, 0.3136], ["O", 0.0045, 0.4955, 0.6208], ["N", 0.3149, 0.681, 0.2568], ["Al", 0.8133, 0.2452, 0.1939], ["N", 0.0304, 0.0227, 0.3612], ["O", 0.1876, 0.696, 0.987], ["Al", 0.6442, 0.2149, 0.9809], ["O", 0.4694, 0.3823, 0.7045], ["O", 0.8741, 0.9068, 0.6836], ["N", 0.5442, 0.1046, 0.9046], ["O", 0.4153, 0.2475, 0.5225], ["N", 0.3989, 0.4833, 0.934], ["O", 0.7249, 0.8576, 0.1517], ["O", 0.0948, 0.6436, 0.2399], ["O", 0.1422, 0.3823, 0.0598], ["Al", 0.7804, 0.2657, 0.5629], ["Al", 0.8736, 0.4596, 0.7213], ["Al", 0.5666, 0.3316, 0.2479], ["Al", 0.3303, 0.3392, 0.2765], ["O", 0.559, 0.2959, 0.088], ["Al", 0.5094, 0.3725, 0.5204], ["O", 0.297, 0.5534, 0.6952], ["N", 0.4427, 0.4441, 0.2189], ["Al", 0.9611, 0.5652, 0.228], ["O", 0.9126, 0.9818, 0.0667], ["O", 0.2086, 0.2447, 0.2311], ["Ta", 0.6059, 0.743, 0.4329], ["Al", 0.2005, 0.9846, 0.0273], ["Al", 0.419, 0.1052, 0.4422], ["O", 0.3853, 0.9791, 0.3235], ["O", 0.8093, 0.6648, 0.6956], ["Al", 0.5687, 0.9441, 0.9489], ["O", 0.4364, 0.21, 0.2886], ["O", 0.3407, 0.7801, 0.6466]]}, "structure_after_r2scan": {"lattice_angstrom": [[11.451, -0.013, -0.032], [-0.013, 11.063, -0.005], [-0.032, -0.005, 11.095]], "sites_fractional": [["Ta", 0.6257, 0.7098, 0.0992], ["O", 0.6131, 0.8354, 0.59], ["N", 0.6778, 0.6014, 0.4803], ["O", 0.6651, 0.3323, 0.8798], ["O", 0.4972, 0.0306, 0.5729], ["O", 0.7911, 0.1042, 0.2656], ["O", 0.0918, 0.1479, 0.6977], ["Al", 0.3543, 0.2647, 0.6674], ["N", 0.7268, 0.8787, 0.3919], ["O", 0.7715, 0.701, 0.0123], ["O", 0.8267, 0.3864, 0.4703], ["N", 0.3456, 0.1158, 0.7541], ["N", 0.4416, 0.7299, 0.4449], ["N", 0.5251, 0.6319, 0.7058], ["Al", 0.1984, 0.0291, 0.7398], ["O", 0.9921, 0.2665, 0.9213], ["Al", 0.4901, 0.4447, 0.0581], ["Al", 0.6217, 0.3484, 0.7394], ["Ta", 0.0218, 0.9514, 0.202], ["Al", 0.9713, 0.2086, 0.775], ["O", 0.2111, 0.6318, 0.5084], ["Al", 0.1509, 0.2217, 0.5646], ["Al", 0.1064, 0.7743, 0.8806], ["Al", 0.3708, 0.6235, 0.5679], ["Al", 0.5079, 0.0512, 0.7391], ["Ta", 0.94, 0.7528, 0.6492], ["Al", 0.8272, 0.8556, 0.025], ["O", 0.2184, 0.4294, 0.3439], ["O", 0.9456, 0.7535, 0.4833], ["Al", 0.2511, 0.4235, 0.9466], ["Al", 0.1993, 0.5913, 0.3528], ["Al", 0.8511, 0.767, 0.3557], ["O", 0.7264, 0.9258, 0.9186], ["O", 0.1399, 0.4614, 0.8454], ["Al", 0.1965, 0.2218, 0.0732], ["Ta", 0.6662, 0.0006, 0.5227], ["Al", 0.7892, 0.9857, 0.7878], ["O", 0.9342, 0.8123, 0.2308], ["O", 0.5069, 0.9039, 0.8049], ["O", 0.1431, 0.9338, 0.622], ["Al", 0.8944, 0.6228, 0.9623], ["O", 0.045, 0.2719, 0.46], ["Al", 0.3837, 0.1467, 0.9211], ["N", 0.0961, 0.7119, 0.7178], ["Al", 0.6809, 0.9875, 0.2509], ["O", 0.425, 0.5017, 0.4714], ["Al", 0.02, 0.426, 0.9553], ["N", 0.1634, 0.8826, 0.1533], ["O", 0.8955, 0.0857, 0.8396], ["N", 0.3265, 0.0749, 0.0605], ["Al", 0.4268, 0.0666, 0.1896], ["Al", 0.4899, 0.7926, 0.6966], ["O", 0.8274, 0.6106, 0.3025], ["Al", 0.9762, 0.4158, 0.4842], ["Al", 0.3397, 0.8221, 0.3502], ["O", 0.0039, 0.4591, 0.3362], ["O", 0.9552, 0.7768, 0.9343], ["O", 0.6785, 0.0455, 0.6958], ["O", 0.7175, 0.4585, 0.6841], ["Al", 0.1467, 0.535, 0.703], ["O", 0.7916, 0.1978, 0.0432], ["O", 0.7306, 0.3729, 0.2349], ["Al", 0.4263, 0.5277, 0.7873], ["Al", 0.1492, 0.9864, 0.4653], ["O", 0.0874, 0.1019, 0.0588], ["O", 0.6045, 0.3774, 0.3991], ["O", 0.6318, 0.2648, 0.6044], ["O", 0.6008, 0.5528, 0.0552], ["Al", 0.0918, 0.3272, 0.2976], ["Al", 0.931, 0.1304, 0.9928], ["O", 0.9539, 0.5316, 0.0813], ["O", 0.9574, 0.2439, 0.25], ["O", 0.5745, 0.6768, 0.2629], ["O", 0.2142, 0.8491, 0.4343], ["O", 0.8124, 0.124, 0.5017], ["Al", 0.6704, 0.6036, 0.6469], ["O", 0.2388, 0.1136, 0.4883], ["O", 0.5688, 0.0255, 0.1411], ["Al", 0.2011, 0.7821, 0.5896], ["O", 0.8842, 0.2991, 0.6813], ["Al", 0.7339, 0.4767, 0.3722], ["N", 0.915, 0.5054, 0.8613], ["O", 0.2837, 0.266, 0.9454], ["Al", 0.9115, 0.1314, 0.3717], ["O", 0.5222, 0.8091, 0.0218], ["O", 0.5933, 0.069, 0.3853], ["O", 0.1687, 0.9347, 0.8745], ["Al", 0.1971, 0.7169, 0.1433], ["O", 0.224, 0.3374, 0.6342], ["Al", 0.4384, 0.5852, 0.3149], ["O", 0.0061, 0.4959, 0.6164], ["N", 0.313, 0.6797, 0.2586], ["Al", 0.8123, 0.2483, 0.1912], ["N", 0.0263, 0.0187, 0.3636], ["O", 0.1828, 0.6945, 0.9893], ["Al", 0.6427, 0.2205, 0.9805], ["O", 0.47, 0.3805, 0.7016], ["O", 0.8709, 0.8974, 0.6879], ["N", 0.5423, 0.1114, 0.9022], ["O", 0.4158, 0.2472, 0.5177], ["N", 0.3945, 0.4846, 0.9377], ["O", 0.7229, 0.8584, 0.1547], ["O", 0.0953, 0.6454, 0.2463], ["O", 0.1413, 0.3829, 0.0627], ["Al", 0.7787, 0.2676, 0.5659], ["Al", 0.8716, 0.4692, 0.7176], ["Al", 0.5656, 0.3312, 0.2496], ["Al", 0.3303, 0.3367, 0.2812], ["O", 0.557, 0.294, 0.0911], ["Al", 0.5095, 0.3726, 0.5209], ["O", 0.3015, 0.5539, 0.6987], ["N", 0.4419, 0.4429, 0.2218], ["Al", 0.9618, 0.5704, 0.2308], ["O", 0.9096, 0.9858, 0.0683], ["O", 0.2104, 0.2405, 0.2323], ["Ta", 0.605, 0.743, 0.4318], ["Al", 0.2013, 0.982, 0.0276], ["Al", 0.4276, 0.1039, 0.4374], ["O", 0.3884, 0.9772, 0.3224], ["O", 0.8171, 0.6508, 0.6863], ["Al", 0.5701, 0.9506, 0.9567], ["O", 0.4364, 0.2064, 0.2875], ["O", 0.3443, 0.7816, 0.6469]]}, "run_times": ["r²SCAN and HSE06 on the channel in our DFT code, 2 runs (3 to 12 atoms): 22 to 28 s each on 16 vCPUs (AMD EPYC, Intel Xeon).", "melt and quench of the film with PET-MAD, 16 runs (152 atoms): 901 to 2,633 s each on 4 vCPUs (AMD EPYC, Intel Xeon).", "relaxation of the sheet on the film with PET-MAD and D3, 16 runs (188 atoms): 543 to 1,011 s each on 4 vCPUs (AMD EPYC).", "r²SCAN+rVV10 relaxation of the stack in our DFT code, 16 runs (188 atoms): 51 to 199 s each on 16 vCPUs (AMD EPYC, Intel Xeon).", "melt, quench and vibrations of the glass with PET-MAD, on its energy's gradient, 6 runs (123 atoms): 2,535 to 4,511 s each on 4 vCPUs (Intel Xeon).", "r²SCAN relaxation of the glass in our DFT code, 6 runs (123 atoms): 158 to 336 s each on 16 vCPUs (AMD EPYC, Intel Xeon).", "levels of the glass in our DFT code, once with HSE06 and twice with dielectric-dependent PBE0, 6 runs (123 atoms): 156 to 333 s each on 16 vCPUs (AMD EPYC, Intel Xeon)."]}